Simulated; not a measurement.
{"molecule": "Ga(SMe)3", "what": "The cross section and rate for the ionisation of tris(methanethiolato)gallium by electrons, with its polarisability, in the gas", "formula": "C3H9GaS3", "ligands": {"SMe": "methanethiolato"}, "about": "Each species is calculated as one molecule in vacuum, in its lowest form found. Molecules are chosen to fill series, and some have never been made.", "series": ["The ions of M(SMe)3, in the gas", "The ions of GaX3, in the gas", "The ions of GaH₃₋ₙ(SMe)ₙ, in the gas", "The ions of GaMe₃₋ₙ(SMe)ₙ, in the gas", "The ions of GaCl₃₋ₙ(SMe)ₙ, in the gas"], "method": {"structure": "The lowest form found of the neutral, a singlet, from starts that the learned potential OrbMol-v2 proposed. It was relaxed in ωB97X-D3(BJ), in PySCF.", "cross_section": "The binary-encounter-Bethe (BEB) model of Kim and Rudd (Phys. Rev. A 50, 3954), a formula with no fitted constant, on the binding and kinetic energies of Hartree–Fock orbitals from PySCF 2.15.1. Those are in def2-TZVP. The level with the largest share (91%) of the orbital that ωB97X-D3(BJ)'s ion lacks is moved to ωB97M-V's vertical ionisation energy, as is any that lies above that, and the others keep Hartree–Fock's energies, which are often too deep. The rates depend strongly on those levels, so they're rougher than the peak. It's the total over all the ions that a collision gives, but leaves out excitation followed by autoionisation. Orbitals of like energies are listed together. Atoms beyond Ne have that basis uncontracted, and SBKJC core potentials, after Huo and Kim (Chem. Phys. Lett. 319, 576). Ionisation from those cores is left out.", "on_G₀W₀'s_levels": "The same sum, on ωB97X-D3(BJ)'s orbitals in that basis, with their binding energies from PySCF's G₀W₀ (density-fitted, by analytic continuation), and with no level moved. Each estimates a band of the photoelectron spectrum, without spin–orbit coupling, though beyond about 20 eV a real band often breaks up into satellites. Levels that DFT puts deeper than 40 eV only keep DFT's energies, and are marked so. A level's make-up is Löwdin's, in the free atoms' orbitals.", "dipole_and_polarisability": "ωB97M-V without its VV10 term, in PySCF, with all electrons in x2c-TZVPPall and diffuse functions. The polarisability is the electronic part alone, from the dipole in small static fields."}, "checks_against_measurements": ["On 13 measured peak cross sections of main-group molecules (etchants, CO2 and halides of Si, Ga, Ge and Sn), BEB on Hartree–Fock's levels is off by a mean of 1.54 Å² (20.6%), and it misses the limits that were set beforehand (20% in values, 50% in their differences, and 85% of those with the right sign). Its mean signed error is -9.8%, and its largest is 3.71 Å². Its differences between related molecules are 38% off, and 10 of the 11 that are clearly not zero have the right sign. On those 13, BEB on G₀W₀'s levels is off by 22.7%, and misses the limits too. On 7 more (alcohols, oxides of nitrogen and C2H2), which are too few to judge, the two are off by 12.5% and 20.6%, or 16.1% and 19.5% with a rough value for SiMe4.", "The rates, and the cross sections away from the peak, aren't checked.", "On 240 measured photoelectron bands up to 20 eV, of 50 small closed-shell molecules with no metal (matched in order), G₀W₀ is off by a mean of 0.24 eV (1.6%) and at most 1.0 eV, which passes the limit of 3% that was set beforehand. On 58 measured first bands of closed shells, many with heavy atoms, G₀W₀ is off by a mean of 0.15 eV (1.3%) and at most 0.5 eV, which passes the limit of 3% that was set beforehand. Radicals' aren't checked.", "On 16 measured polarisabilities (of hydrides, halides, three metallocenes and OsO4), ωB97M-V is off by a mean of 0.31 Å³ (3.6%), which passes the limit of 6% that was set beforehand, as do its trends. It had no case like this one, so this counts as unchecked."], "vertical_ionisation_energy_eV": {"ωB97M-V": 8.97, "PBE0-D3(BJ)": 8.56, "r²SCAN-D4": 8.31, "B2GP-PLYP-D3(BJ)": 8.9, "CCSD(T)": 8.99}, "Hartree–Fock_orbitals_[binding_eV,kinetic_eV,electrons]": [[9.6, 21.1, 4, "moved to the ionisation energy"], [10.4, 19.1, 2], [10.6, 25.4, 4], [12.6, 22.3, 2], [13.5, 26.4, 4], [14.4, 26.6, 2], [16.1, 24.9, 10], [16.8, 22.5, 2], [23.1, 25.6, 6], [28.0, 27.8, 6], [32.7, 347.3, 10], [123.8, 166.8, 6], [179.8, 88.6, 2], [306.5, 436.0, 6]], "BEB_cross_section_Å²": {"10 eV": 0.45, "12 eV": 1.93, "15 eV": 4.7, "20 eV": 9.82, "30 eV": 16.6, "50 eV": 21.8, "70 eV": 22.5, "100 eV": 21.4, "200 eV": 16.5, "500 eV": 9.61, "1000 eV": 5.84}, "its_peak": {"eV": 67, "Å²": 22.5}, "BEB_rate_coefficient_for_Maxwellian_electrons_m³_per_s": {"kT = 2 eV": {"value": 9.3e-16, "with_the_methods'_highest_and_lowest_ionisation_energies": [9.2e-16, 1.3e-15]}, "kT = 3 eV": {"value": 6.5e-15, "with_the_methods'_highest_and_lowest_ionisation_energies": [6.5e-15, 7.9e-15]}, "kT = 5 eV": {"value": 3.7e-14, "with_the_methods'_highest_and_lowest_ionisation_energies": [3.7e-14, 4.2e-14]}, "kT = 10 eV": {"value": 1.7e-13, "with_the_methods'_highest_and_lowest_ionisation_energies": [1.7e-13, 1.9e-13]}}, "on_G₀W₀'s_levels": {"G₀W₀_levels_[binding_eV,kinetic_eV,electrons,make-up]": [[9.1, 22.2, 4, "93% S 3p"], [9.9, 19.8, 2, "70% S 3p"], [10.1, 26.9, 4, "78% S 3p"], [11.9, 23.0, 2, "59% S 3p"], [12.8, 27.8, 4, "44% S 3p, 35% C 2p"], [13.6, 27.8, 2, "42% C 2p, 23% H 1s"], [15.0, 25.1, 10, "56% C 2p, 31% H 1s"], [15.5, 22.5, 2, "37% C 2p, 28% S 3p"], [20.0, 30.3, 4, "38% S 3s, 20% H 1s"], [20.5, 30.0, 2, "28% S 3s, 22% C 2s"], [24.1, 56.4, 4, "33% C 2s, 26% S 3s"], [24.3, 67.1, 2, "30% S 3s, 28% C 2s"], [26.3, 309.2, 6, "88% Ga 3d"], [26.3, 354.1, 4, "100% Ga 3d"], [105.8, 165.6, 6, "100% Ga 3p", "DFT's"], [156.7, 87.9, 2, "99% Ga 3s", "DFT's"], [280.4, 435.6, 6, "99% C 1s", "DFT's"]], "BEB_cross_section_Å²": {"10 eV": 0.382, "12 eV": 2.12, "15 eV": 5.23, "20 eV": 11.0, "30 eV": 18.6, "50 eV": 23.9, "70 eV": 24.5, "100 eV": 23.2, "200 eV": 17.9, "500 eV": 10.5, "1000 eV": 6.37}, "its_peak": {"eV": 66, "Å²": 24.5}, "BEB_rate_coefficient_for_Maxwellian_electrons_m³_per_s": {"kT = 2 eV": 1e-15, "kT = 3 eV": 7.2e-15, "kT = 5 eV": 4.2e-14, "kT = 10 eV": 1.9e-13}, "agreement": "Its first level, at 9.12 eV, is 2% above ωB97M-V's vertical ionisation energy. Its peak is 9% above that on Hartree–Fock's levels, and its rate at kT = 3 eV is 12% above theirs."}, "in_ωB97M-V": {"dipole_moment_D": 0.03, "mean_polarisability_Å³": 19.8}, "atoms_in_ωB97X-D3(BJ)_Å": "Ga 0.000 0.000 0.000; C -0.670 1.316 2.679; S 0.676 0.265 2.053; H -1.638 0.800 2.619; H -0.449 1.531 3.733; H -0.725 2.264 2.128; C 2.557 -1.654 -0.295; S 1.183 -1.187 -1.390; H 3.246 -2.273 -0.886; H 2.202 -2.240 0.563; H 3.098 -0.769 0.065; C -1.863 0.378 -2.398; S -1.854 0.928 -0.665; H -0.986 0.755 -2.940; H -2.769 0.788 -2.863; H -1.893 -0.717 -2.469", "run_times": ["ωB97X-D3(BJ) relaxations of a neutral species, with its vibrations, and its single points in four functionals and with spin–orbit coupling, and its ions at that structure, its Hartree–Fock orbitals and its dipole in small fields, in PySCF (16 atoms): 1,375 s on 8 vCPUs (AMD EPYC).", "ωB97X-D3(BJ) single points of a neutral and its cation, with the neutral's Hartree–Fock orbitals and G0W0 levels, in PySCF (16 atoms): 458 s on 8 vCPUs (AMD EPYC)."]}